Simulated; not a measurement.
{"formula": "Ba2NdBiO6", "space_group": "C2/m", "property": "surface energy and band edges", "of": {"face": "(1 1 -1)", "terminations": ["O, with NdBiO2 at 0.32 Å beneath it as cut", "Ba2O, with O at 0.15 Å beneath it as cut"]}, "method": {"name": "r²SCAN on a slab, with HSE06 for the band edges that are marked so", "program": "our DFT code", "known_error": "In our tests on ten faces, ionisation energies were on average 0.4 eV off in HSE06 and 0.8 in r²SCAN, and up to 1.1 and 1.7 too low (MgO), and seven faces' affinities 0.3 and 0.4 eV off on average, and up to 0.9 and 1.2; the surface energy is untested."}, "notes": ["The band edges are the crystal's own, and leave out the face's states in the gap, which either side may hold.", "The cut breaks 15.7 Ba–O (2.71 to 3.33 Å), 2.6 Bi–O (2.11 Å) and 2.6 Nd–O (2.33 Å) bonds per nm², besides 2.6 Ba–O (3.40 Å) contacts, for the two new faces together.", "The slab's two sides differ, so its energy and stress are their means, and any pair of numbers is in the order of the terminations.", "The band edges leave out the 4f levels of Nd, which may really lie in the gap and set the ionisation energy or the affinity.", "The slab is bare and stoichiometric. A learned potential (PET-OMat) chose its cut and starting positions, from which r²SCAN relaxed it, with its middle held. A reconstruction may have been missed.", "The remaining notes are on the crystal's structure and ground state.", "Nd is calculated as trivalent, with its 4f electrons held in the core, so their moment and levels are left out. Its PAW file is pslibrary's, regenerated with an added f projector that was set by agreement with VASP.", "The gap in r²SCAN is usually too narrow, but the 4f levels that are left out, above all Pr's and Tb's, can really lie inside a wide gap, and make the real one narrower still.", "The ground state's values with spin–orbit coupling are our DFT code's without it, plus the changes that VASP finds in r²SCAN, since our DFT code can't add it with our PAW files that hold 4f electrons in the core."], "caution": "Some of these results are doubtful; see the notes after them.", "structure": {"cell": {"a": 10.659, "b": 6.169, "c": 6.222, "beta": 125.24}, "sites": [["Ba", "4i", 0.2481, 0, 0.7413], ["Nd", "2a", 0, 0, 0], ["Bi", "2d", 0, 0.5, 0.5], ["O", "4i", 0.2638, 0, 0.1918], ["O", "8j", 0.0395, 0.2604, 0.3042]], "relaxed_in": "r²SCAN", "starting_structure": "a calculated one from the Materials Project", "slab": {"atoms": 50, "thickness_A": 21.9, "surface_cell": {"a": 6.16, "b": 6.19, "gamma": 90.4}}}, "values": {"mean_surface_energy_J_per_m2": 0.94, "ionisation_energy_eV": [5.34, 4.33], "electron_affinity_eV": [2.79, 1.78], "ionisation_energy_hse06_eV": [5.95, 5.02], "electron_affinity_hse06_eV": [2.42, 1.5], "filled_surface_states_above_valence_top_eV": 0.28, "empty_surface_states_below_conduction_bottom_eV": 0.86, "mean_tensile_surface_stress_averaged_over_directions_N_per_m": 0.8, "outer_atoms_move_out_from_slab_middle_A": [{"O": -0.05}, {"Ba": -0.15, "O": -0.05}]}, "ground_state": {"method": "r²SCAN", "program": "our DFT code", "energy_above_hull_meV_per_atom": 0, "magnetic_order_without_4f_moments": "none"}, "notes_on_the_results": {"notes": ["The values leave out spin–orbit coupling, which takes the crystal's gap from 2.55 to 2.56 eV, and can move both band edges.", "Another cut of this face, which the learned potential puts about as low or lower, wasn't calculated to the end or failed a check."]}, "run_times": {"this_property": ["The learned potential PET-OMat, first guess at the structure, which DFT may not use (10 atoms): 8 s on 4 vCPUs (AMD EPYC).", "The learned potential PET-OMat, screening and relaxations of candidate slabs, 3 runs (at most 128 atoms): from 99 s (1 face) to 8.0 min (12 faces) on 16 vCPUs (AMD EPYC), summing to 11 min.", "Our DFT code, r²SCAN single point, 18 runs: from 10 s (20 atoms, 54 k-points) to 10 min (100 atoms, 49 k-points, cell with vacuum) on 16 vCPUs (AMD EPYC), summing to 21 min.", "Our DFT code, r²SCAN single point, 6 runs: from 10 s (10 atoms, 80 k-points) to 22 s (30 atoms, 4 k-points, cell with vacuum) on 4 vCPUs (AMD EPYC), summing to 98 s.", "Our DFT code, r²SCAN relaxation in a fixed cell, 8 runs (cell with vacuum): from 20 s (30 atoms, 9 k-points, 6 steps) to 88 s (60 atoms, 6 k-points, 14 steps) on 16 vCPUs (AMD EPYC), summing to 6.4 min.", "Our DFT code, r²SCAN single point with band energies, 4 runs (cell with vacuum): from 53 s (50 atoms, 16 k-points, bands at 16 k-points) to 85 s (80 atoms, 8 k-points, bands at 17 k-points) on 16 vCPUs (AMD EPYC), summing to 4.7 min.", "Our DFT code, r²SCAN single point with band energies, 2 runs (10 atoms, bands at 1 k-point): 9 s (60 k-points) and 9 s (48 k-points) on 4 vCPUs (AMD EPYC).", "Our DFT code, HSE06 single point with band energies (10 atoms, 60 k-points, bands at 5 k-points): 79 s on 16 vCPUs (AMD EPYC).", "Our DFT code, HSE06 single point, 3 runs (4 k-points, cell with vacuum): from 5.4 min (30 atoms) to 1.8 h (60 atoms) on 16 vCPUs (AMD EPYC), summing to 2.0 h.", "Together these used 44 vCPU-hours.", "These runs were for 6 cuts of its faces together."]}}